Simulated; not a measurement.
{"formula": "Eu2Hf2O7", "space_group": "Fd-3m", "property": "relaxed structure and formation energy", "method": {"name": "r²SCAN", "program": "our DFT code", "known_error": "On oxides and halides in our tests, it missed measured formation enthalpies by 0.07 eV per atom and volumes by 1% on average. Its competing phases and elements may have used any of our builds. Put on one zero, their energies agreed within 0.13 meV per atom in nine of ten, but about one magnetic run in fifty ended in another state."}, "notes": ["A learned potential took the relaxation's first steps, and DFT finished it. No distortion of lower symmetry was looked for, except any that an order of spins or orbitals brings, so the crystal may be unstable against one.", "The values with spin–orbit coupling rest on a further run, with no atom moved and the spins started along c. All the others leave it out. In our tests on six compounds, our DFT code and VASP differed by 0.01 eV per atom on average in the coupling's effect on the formation energy.", "The hull is built from a list of measured and predicted phases of these elements, in the same method. Most of those were relaxed by a learned potential and then loosely by DFT, which in a few left the potential's cell as it was.", "In our tests the cohesive energies of 22 transition metals missed by 0.4 eV per atom on average, and a compound carries its elements' errors in proportion.", "A label such as O1 counts that element's sites, in the structure's order.", "The formation energy is relative to distorted bcc Eu (antiferromagnetic in r²SCAN), hcp Hf and O₂ molecules.", "Our list of phases has no other structure of this formula, so none was compared.", "r²SCAN puts Eu's filled 4f levels too high, which narrows the gap of a compound of divalent Eu or closes it, and its volume can be 5% too small. It also binds trivalent Eu too weakly, by about 0.6 eV for each Eu atom beyond its usual error, in our test against measurement.", "Beside the open 4f shell of trivalent Ce, Eu or Yb, the gap in r²SCAN usually opens at the 4f levels, and was 4 to 8 times too narrow in our tests on five oxides.", "r²SCAN can choose the wrong magnetic order, or give one to a crystal that really has none."], "caution": "Some of these results are doubtful; see the notes after them.", "values": {"formation_energy_eV_per_atom": -3.558, "energy_above_hull_meV_per_atom": 0, "cohesive_energy_eV_per_atom": 6.92, "band_gap_eV": 0.39, "gap_is_direct": true, "least_direct_gap_eV": 0.39, "density_g_per_cm3": 8.7, "volume_Å3_per_atom": 13.41, "magnetic_order": "ferromagnetic", "kind_of_order_is_decided_in_this_method": true, "net_moment_μB_per_formula_unit": 12.0, "formation_energy_with_spin_orbit_eV_per_atom": -3.568, "band_gap_with_spin_orbit_eV": 0.37, "dimensions_of_bonding": 3, "is_polar": false, "nearest_neighbours_Å": {"Hf–O": 2.07, "Eu–O": 2.29}, "neighbours": {"Eu": "8 O (2 at 2.29 and 6 at 2.56 Å)", "Hf": "6 O at 2.07 Å [HfO₆ octahedron, angles 82 to 98°]", "O1": "4 Eu at 2.29 Å", "O2": "2 Hf at 2.07 Å (129° apart) and 2 Eu at 2.56 Å"}, "shortest_distances_of_other_pairs_Å": {"Eu–Eu": 3.74, "Eu–Hf": 3.74, "Hf–Hf": 3.74}, "lowest_mixture_of_other_formulas": [{"formula": "Eu4Hf3O12", "space_group": "P-1", "share_of_atoms": 0.864, "formation_energy_eV_per_atom": -3.478, "structure_is_by_analogy": true}, {"formula": "HfO2", "space_group": "P2_1/c", "share_of_atoms": 0.136, "formation_energy_eV_per_atom": -3.802, "structure_is_from": "the Materials Project"}], "energy_above_that_mixture_meV_per_atom": -36}, "structure": {"origin_choice": 2, "cell": {"a": 10.567}, "sites": [["Eu", "16c", 0, 0, 0], ["Hf", "16d", 0.5, 0.5, 0.5], ["O", "8a", 0.125, 0.125, 0.125], ["O", "48f", 0.4151, 0.125, 0.125]], "relaxed_in": "r²SCAN", "before_relaxation": {"source": "a calculated one from the Materials Project", "space_group": "Fd-3m", "origin_choice": 2, "cell": {"a": 10.559}, "sites": [["Eu", "16c", 0, 0, 0], ["Hf", "16d", 0.5, 0.5, 0.5], ["O", "8a", 0.125, 0.125, 0.125], ["O", "48f", 0.4165, 0.125, 0.125]]}}, "notes_on_the_results": {"notes": ["Through its 8 O, Eu shares edges with 6 Eu and 6 Hf. Through its 6 O, Hf shares edges with 6 Eu, and corners with 6 Hf (Hf–O–Hf 129°).", "The relaxed crystal is itself among the listed phases, one from the Materials Project, and the Materials Project or the COD lists a sample in its space group.", "Its Eu has a moment of about 6 μB, which marks it as trivalent, or nearly so. The real trivalent ion has no moment in its ground state, since its orbital moment, which is left out here, cancels its spin. r²SCAN also puts its one empty majority-spin 4f level at or just above the Fermi level, which closes any real gap or makes it far too narrow.", "The band gap is direct, at Γ. Both edges of the gap belong to the majority spin."]}, "run_times": {"relaxation_and_ground_state": ["The learned potential PET-OMat, first guess at the structure, which DFT may not use (22 atoms): 8 s on 4 vCPUs (Intel Xeon).", "Our DFT code, r²SCAN single point, 6 runs (22 atoms, spin-polarised): from 14 s (3×3×3 k-mesh) to 31 s (128 k-points) on 4 vCPUs, summing to 2.1 min.", "Our DFT code, r²SCAN single point, 3 runs (44 atoms, spin-polarised): from 27 s (32 k-points, light settings) to 42 s (64 k-points) on 16 vCPUs (AMD EPYC), summing to 97 s.", "Our DFT code, r²SCAN relaxation (22 atoms, 4×4×4 k-mesh, spin-polarised, 5 steps): 12 s on 16 vCPUs (AMD EPYC).", "Our DFT code, r²SCAN single point with band energies (22 atoms, 128 k-points, bands at 32 k-points, spin-polarised): 17 s on 16 vCPUs (AMD EPYC).", "Our DFT code, r²SCAN single point with band energies, 2 runs (22 atoms, spin-polarised): 23 s (4×4×4 k-mesh, bands at 6 k-points) and 25 s (128 k-points, bands at 2 k-points) on 4 vCPUs (AMD EPYC).", "Our DFT code, r²SCAN+SOC single point with band energies (22 atoms, 4×4×4 k-mesh, bands at 6 k-points): 37 s on 16 vCPUs (AMD EPYC).", "Together these used 56 vCPU-minutes."]}}